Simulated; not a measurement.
{"series": "Permittivity and gap: Ruddlesden–Popper Caₙ₊₁ZrₙO₃ₙ₊₁, as a (001) film at 0% biaxial strain", "what_changes": "n", "about": "These values are gathered from the members' own records, and the series may have further members that aren't given here. A pair of members is compared in the methods that have both. The methods disagree on it if two put it in opposite orders, each by more than any stated margin, and it's otherwise too close to tell if one is within that margin. Signs are counted likewise. A percentage is null where the mean size is within the margin. Agreement between methods doesn't show that they're right.", "quantities": [{"quantity": "1000 over the static permittivity normal to the film", "methods_and_checks": ["DFT in VASP at 0 K, in small ordered cells, from structures that the learned potential PET-MAD proposed. Each functional has its own relaxations. A ferroelectric cell's permittivity is that of one frozen domain. So a dopant or strain that makes it more polar can lower it here, and yet raise it at room temperature, by bringing the Curie point nearer. No such permittivity has a check against measurements. Of the checks against measurements that bear on such cells, r²SCAN+rVV10 passed 2 and missed 1, as the members' records say."], "members": [{"member": "1", "r²SCAN+rVV10": 68.2, "PBEsol": 65.0, "LDA": 66.7}, {"member": "2", "note": "By formal charges, its ions' shifts give a polarisation in µC/cm² of 13.9 in r²SCAN+rVV10, 14.4 in PBEsol and 14.9 in the LDA.", "r²SCAN+rVV10": 46.0, "PBEsol": 42.3, "LDA": 42.6}, {"member": "3", "note": "Its own record lists a doubt.", "r²SCAN+rVV10": 39.7, "PBEsol": 35.8, "LDA": 36.3}, {"member": "∞, the perovskite", "r²SCAN+rVV10": 34.2, "PBEsol": 31.8, "LDA": 35.4}], "agreement": {"margin": 0.6, "all methods": {"on_each_member's_sign": {"agree": 4, "disagree": 0}, "on_each_pair's_order": {"agree": 6, "disagree": 0}}, "PBEsol against r²SCAN+rVV10": {"on_each_member's_sign": {"agree": 4, "disagree": 0}, "on_each_pair's_order": {"agree": 6, "disagree": 0}, "mean_difference": -3.3, "mean_absolute_difference_as_percent_of_the_mean_size": 7.0, "mean_absolute_difference_in_changes_between_members_as_percent_of_their_mean_size": 4.6}, "LDA against r²SCAN+rVV10": {"on_each_member's_sign": {"agree": 4, "disagree": 0}, "on_each_pair's_order": {"agree": 6, "disagree": 0}, "mean_difference": -1.78, "mean_absolute_difference_as_percent_of_the_mean_size": 5.1, "mean_absolute_difference_in_changes_between_members_as_percent_of_their_mean_size": 14.5}}}, {"quantity": "1000 over the mean static permittivity", "methods_and_checks": ["DFT in VASP at 0 K, in small ordered cells, from structures that the learned potential PET-MAD proposed. Each functional has its own relaxations. A ferroelectric cell's permittivity is that of one frozen domain. So a dopant or strain that makes it more polar can lower it here, and yet raise it at room temperature, by bringing the Curie point nearer. No such permittivity has a check against measurements. Of the checks against measurements that bear on such cells, r²SCAN+rVV10 passed 2 and missed 1, as the members' records say."], "members": [{"member": "1", "r²SCAN+rVV10": 48.4, "PBEsol": 45.2, "LDA": 48.2}, {"member": "2", "note": "By formal charges, its ions' shifts give a polarisation in µC/cm² of 13.9 in r²SCAN+rVV10, 14.4 in PBEsol and 14.9 in the LDA.", "r²SCAN+rVV10": 40.1, "PBEsol": 36.8, "LDA": 39.5}, {"member": "3", "note": "Its own record lists a doubt.", "r²SCAN+rVV10": 37.3, "PBEsol": 34.2, "LDA": 36.6}, {"member": "∞, the perovskite", "r²SCAN+rVV10": 27.6, "PBEsol": 24.8, "LDA": 27.5}], "agreement": {"margin": 0.5, "all methods": {"on_each_member's_sign": {"agree": 4, "disagree": 0}, "on_each_pair's_order": {"agree": 6, "disagree": 0}}, "PBEsol against r²SCAN+rVV10": {"on_each_member's_sign": {"agree": 4, "disagree": 0}, "on_each_pair's_order": {"agree": 6, "disagree": 0}, "mean_difference": -3.1, "mean_absolute_difference_as_percent_of_the_mean_size": 8.1, "mean_absolute_difference_in_changes_between_members_as_percent_of_their_mean_size": 2.5}, "LDA against r²SCAN+rVV10": {"on_each_member's_sign": {"agree": 4, "disagree": 0}, "on_each_pair's_order": {"agree": 6, "disagree": 0}, "mean_difference": -0.4, "mean_absolute_difference_as_percent_of_the_mean_size": 1.0, "mean_absolute_difference_in_changes_between_members_as_percent_of_their_mean_size": 3.4}}}, {"quantity": "the permittivity between fields of ±1 MV/cm normal to the film", "methods_and_checks": ["DFT in VASP at 0 K, in small ordered cells, from structures that the learned potential PET-MAD proposed. Each functional has its own relaxations. For such cells it has no check against measurements."], "members": [{"member": "1", "r²SCAN+rVV10": 14.7, "PBEsol": 15.4, "LDA": 15.0}, {"member": "2", "r²SCAN+rVV10": 21.7, "PBEsol": 23.7, "LDA": 23.5}, {"member": "3", "note": "Its own record lists a doubt.", "r²SCAN+rVV10": 25.2, "PBEsol": 27.9, "LDA": 27.5}, {"member": "∞, the perovskite", "r²SCAN+rVV10": 29.3, "PBEsol": 31.6, "LDA": 28.2}], "agreement": {"margin": 0.8, "all methods": {"on_each_member's_sign": {"agree": 4, "disagree": 0}, "on_each_pair's_order": {"agree": 5, "disagree": 0, "too_close_to_tell": 1}}, "PBEsol against r²SCAN+rVV10": {"on_each_member's_sign": {"agree": 4, "disagree": 0}, "on_each_pair's_order": {"agree": 6, "disagree": 0}, "mean_difference": 1.93, "mean_absolute_difference_as_percent_of_the_mean_size": 8.5, "mean_absolute_difference_in_changes_between_members_as_percent_of_their_mean_size": 13.3}, "LDA against r²SCAN+rVV10": {"on_each_member's_sign": {"agree": 4, "disagree": 0}, "on_each_pair's_order": {"agree": 5, "disagree": 0, "too_close_to_tell": 1}, "mean_difference": 0.825, "mean_absolute_difference_as_percent_of_the_mean_size": 6.1, "mean_absolute_difference_in_changes_between_members_as_percent_of_their_mean_size": 24.7}}}, {"quantity": "the gap, in eV", "methods_and_checks": ["DFT in VASP at 0 K, in small ordered cells, from structures that the learned potential PET-MAD proposed. Each functional has its own relaxations, but for the hybrids and any G₀W₀, which are on the r²SCAN+rVV10 structures. Of the checks against measurements that bear on such cells, HSE06 passed 1 and missed none, as the members' records say."], "members": [{"member": "1", "r²SCAN+rVV10": 4.47, "PBEsol": 3.93, "LDA": 3.94, "HSE06": 5.6, "dielectric-dependent hybrid": 6.26}, {"member": "2", "r²SCAN+rVV10": 4.55, "PBEsol": 4.0, "LDA": 4.01, "HSE06": 5.67, "dielectric-dependent hybrid": 6.22}, {"member": "3", "note": "Its own record lists a doubt.", "r²SCAN+rVV10": 4.61, "PBEsol": 4.06, "LDA": 4.07, "HSE06": 5.71, "dielectric-dependent hybrid": 6.22}, {"member": "∞, the perovskite", "r²SCAN+rVV10": 4.58, "PBEsol": 4.02, "LDA": 4.04, "HSE06": 5.68, "dielectric-dependent hybrid": 6.09}], "agreement": {"margin": 0.02, "all methods": {"on_each_member's_sign": {"agree": 4, "disagree": 0}, "on_each_pair's_order": {"agree": 1, "disagree": 4, "too_close_to_tell": 1}}, "PBEsol against r²SCAN+rVV10": {"on_each_member's_sign": {"agree": 4, "disagree": 0}, "on_each_pair's_order": {"agree": 5, "disagree": 0, "too_close_to_tell": 1}, "mean_difference": -0.55, "mean_absolute_difference_as_percent_of_the_mean_size": 12.1, "mean_absolute_difference_in_changes_between_members_as_percent_of_their_mean_size": 13.3}, "LDA against r²SCAN+rVV10": {"on_each_member's_sign": {"agree": 4, "disagree": 0}, "on_each_pair's_order": {"agree": 6, "disagree": 0}, "mean_difference": -0.537, "mean_absolute_difference_as_percent_of_the_mean_size": 11.8, "mean_absolute_difference_in_changes_between_members_as_percent_of_their_mean_size": 6.7}, "HSE06 against r²SCAN+rVV10": {"on_each_member's_sign": {"agree": 4, "disagree": 0}, "on_each_pair's_order": {"agree": 5, "disagree": 0, "too_close_to_tell": 1}, "mean_difference": 1.11, "mean_absolute_difference_as_percent_of_the_mean_size": 24.4, "mean_absolute_difference_in_changes_between_members_as_percent_of_their_mean_size": 24.4}, "dielectric-dependent hybrid against r²SCAN+rVV10": {"on_each_member's_sign": {"agree": 4, "disagree": 0}, "on_each_pair's_order": {"agree": 1, "disagree": 4, "too_close_to_tell": 1}, "mean_difference": 1.64, "mean_absolute_difference_as_percent_of_the_mean_size": 36.1, "mean_absolute_difference_in_changes_between_members_as_percent_of_their_mean_size": 200.0}}}]}